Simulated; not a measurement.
{"formula": "Cu2SiS3", "space_group": "Cmc2_1", "property": "piezoelectric response", "method": {"name": "r²SCAN, from the Berry phases and stresses of strained cells, the Born charges and the vibrations at Γ, at 0 K", "program": "dft", "known_error": "In our tests of r²SCAN on three crystals like wurtzite, d₃₃ was 2 to 20% from the measured one, and a soft crystal's coefficients, or those whose electrons' and atoms' parts largely cancel, can be much further off."}, "notes": ["The coefficients are the independent ones of one domain, in Voigt's notation, with x along a and y in the plane of a and b. e is for a held strain, and d for a free crystal.", "The remaining notes are on the crystal's structure and ground state.", "r²SCAN puts Cu's and Ag's filled d levels too high, so such a compound's gap is typically 0.6 to 1.1 eV too narrow, and can close."], "caution": "Some of these results are doubtful; see the notes after them.", "values": {"largest_longitudinal_e_C_per_m2": 0.11, "largest_longitudinal_d_pC_per_N": 0.4, "largest_shear_d_pC_per_N": 1.5, "size_of_hydrostatic_d_pC_per_N": 1.2, "largest_longitudinal_g_mV_m_per_N": 4.6, "largest_thickness_coupling_k2_percent": 0.1, "largest_shear_thickness_coupling_k2_percent": 0.1, "largest_clamped_film_e31f_C_per_m2": 0.12, "largest_harvesting_figure_GPa": 0.2, "e_C_per_m2": {"e15": -0.03, "e24": 0.05, "e31": -0.06, "e32": -0.15, "e33": -0.11}, "d_pC_per_N": {"d15": -0.9, "d24": 1.5, "d31": 0.2, "d32": -1.0, "d33": -0.4}, "elastic_constants_GPa": {"C11": 142, "C12": 65.0, "C13": 50.4, "C22": 142, "C23": 51.8, "C33": 179, "C44": 32.3, "C55": 34.5, "C66": 37.4}}, "structure": {"cell": {"a": 10.91, "b": 6.352, "c": 6.043}, "sites": [["Cu", "8b", 0.1614, 0.1637, 0], ["Si", "4a", 0, 0.3309, 0.4711], ["S", "4a", 0, 0.3449, 0.8428], ["S", "8b", 0.1616, 0.1771, 0.3749]], "relaxed_in": "r²SCAN", "starting_structure": "a calculated one from the Materials Project"}, "ground_state": {"method": "r²SCAN", "program": "dft", "energy_above_hull_meV_per_atom": 8, "magnetic_order": "none"}, "notes_on_the_results": {"notes": ["The longitudinal e is largest in size along c, at −0.11 C/m². Of that, −0.68 comes from the electrons with the atoms held, and +0.57 from the atoms' shifts.", "A plate's most nearly longitudinal thickness vibration has a coupling k² of up to 0.1%, with the plate's normal along c. Along it, the static permittivity with the cell held is 10.6, and the stiffness against stretching is 179 GPa. A shear thickness vibration's k² is up to 0.1%, with the normal along b.", "In a film that its substrate holds in the plane, the transverse coefficient e₃₁,f, which is the charge on its faces for a stretch in the plane, is up to 0.12 C/m² in size, with the film's normal along c. The harvesting figure e₃₁,f²/ε is up to 0.2 GPa, with the normal along c, where the film's relative permittivity is 10.6.", "In size, the largest longitudinal d is 0.4 pC/N, along (x, y, z) = (0.62, 0.00, 0.79). The largest voltage coefficient g of a plate with electrodes on its faces, which is d over the free crystal's permittivity, both along its normal, is 4.6 mV m/N, along (x, y, z) = (0.68, 0.00, 0.74). The largest shear coefficient of any cut is 1.5 pC/N in size, with the field along b, and the shear in a plane that contains the field. The hydrostatic coefficient, which is the polarisation that an equal pressure on all sides gives, is 1.2 pC/N in size. For a field along the polar axis, in whichever sense gives the larger result, the least of the three principal strain coefficients is −0.2 pC/N. That is no further from zero than its error of 0.8 pC/N, so its sign isn't settled.", "The electrons' and the atoms' parts largely cancel, so e and the figures that follow from it are rough."]}, "run_times": {"this_property": ["r²SCAN DFPT Γ-point phonons, permittivity and Born charges with their ground state (12 atoms, 72 k-points, 288-point k-mesh for the field's response in a reduced basis): 12 min on 16 vCPUs (AMD EPYC).", "r²SCAN single point with Berry-phase polarisation, 7 runs (12 atoms, 6×6×6 k-mesh): 49 to 70 s each on 4 vCPUs (AMD EPYC), summing to 6.7 min.", "Together these used 3.6 vCPU-hours."]}}